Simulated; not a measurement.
{"reaction": "GaH2(NHtBu) → GaH + tBuNH2", "what": "Reductive elimination of H–NHtBu from (tert-butylamido)dihydridogallium, in the gas", "ligands": {"NHtBu": "tert-butylamido"}, "about": "Each species is calculated as one uncharged molecule in vacuum, in its lowest form found, whatever its form in a real solid, liquid or vapour. Molecules are chosen to fill series, and some have never been made.", "series": ["Reductive elimination of H–NHtBu from MH2(NHtBu), in the gas", "Reductive elimination of H–X from GaH2X, in the gas"], "method": {"program": "The DFT code, in Gaussian basis sets, with all electrons and scalar relativity (X2C).", "structures": "Shapes, conformers and spins were searched with the learned potential OrbMol-v2. The lowest few of each spin were then relaxed in PBE0-D3(BJ), which also gave the harmonic vibrations. That used x2c-TZVPPall on C and H, and the energies' basis on other atoms.", "energies": "Single points on those structures, each with a search for lower electronic states, in x2c-TZVPPall (quadruple zeta from K on) with added diffuse functions, and with no counterpoise correction. Open shells are unrestricted, and so is a singlet where that lowers it. Each species has the spin that is lowest in ωB97M-V, which is the main method. ωB97M(2) is a double hybrid.", "CCSD(T)": "On restricted Hartree–Fock orbitals, in x2c-TZVPPall, plus MP2's change on going to x2c-QZVPPall with added diffuse functions. Hf to Hg instead have cc-pwCVTZ-PP and cc-pwCVQZ-PP, with core potentials. The valence is correlated, with any shells just under it, and the rest is frozen. It isn't extrapolated to a complete basis.", "thermal_terms": "An ideal gas at 1 bar, of rigid rotors with PBE0-D3(BJ)'s unscaled harmonic vibrations. The entropy of modes under about 100 cm⁻¹ is damped by Grimme's formula. Only one conformer counts, so entropies and free energies of floppy molecules are rough. All the methods share these terms, and the spin–orbit shift.", "charges_and_bond_orders": "Intrinsic charges and spin populations come from the DFT code's own form of intrinsic atomic orbitals, and bond orders are Wiberg–Mayer indices in similar orbitals.", "spin_orbit_coupling": "Only degenerate radicals' first-order lowering is counted, from their PBE0 orbitals, or for a free atom from the DFT code's built-in PBE atom."}, "check_against_measurements": "This reaction counts as unchecked, as the check had too few cases like it. On 16 measured enthalpies of reductive elimination (of H2, CH4, SiH4 or a halogen, mostly from groups 13 and 14), ωB97M-V is off by a mean of 11 kJ/mol (3.7%), and passes the marks that were set beforehand.", "check_of_the_search": "Of 139 random reactions that were searched again, with 2.5 times the effort and other random starts, 0 of 263 species and 2 of 32 saddles came out over 4 kJ/mol lower. The largest fall in a barrier was 41 kJ/mol (13%). The reaction enthalpies moved by a mean of 0.1 kJ/mol (0.04%). That leaves out 1 whose repeat hadn't ended.", "products_less_reactants": {"enthalpy_at_298_K_kJ_per_mol": {"ωB97M-V": 107.1, "PBE0-D3(BJ)": 114.6, "r²SCAN-D4": 131.3, "ωB97M(2)": 118.6, "CCSD(T)": 113.2}, "agreement": "The 5 values agree on its sign. They span 24 kJ/mol, or 23% of ωB97M-V's.", "its_parts_kJ_per_mol": {"ωB97M-V electronic energy": 103.8, "spin–orbit shift": 0.0, "PBE0-D3(BJ) zero-point energy": 0.4, "heating to 298 K": 2.9}, "PBE0-D3(BJ)_entropy_at_298_K_J_per_mol_K": 144, "ωB97M-V_Gibbs_energy_at_1_bar_kJ_per_mol": {"298 K": 64, "500 K": 34, "700 K": 5}, "D3(BJ)_dispersion's_part_of_PBE0's_value_kJ_per_mol": 7.8}, "barrier": {"path": "One step, in the reactant's spin, in which a hydrogen moves from the centre to the ligand, which leaves. No other mechanism was searched, and one may be faster.", "search": "It's the lowest found in 24 tries with the learned potential OrbMol-v2, refined in PBE0-D3(BJ). Only the potential's own saddle, which lies close by, was followed downhill to both sides.", "check_against_measurements": "This reaction counts as unchecked, as the check had too few cases like it. A check on 9 measured activation energies (of β-hydride elimination from alkyls of B, Al and Ga, and of the decay of SiH4, Si2H6 and GeH4) missed its marks, as only 5 gave a saddle in PBE0. With ωB97M-V added for such saddles, 9 of the same cases give one, and ωB97M-V is off by a mean of 10 kJ/mol (6.3%), and most on Si2H6, whose saddle lies under its products. Its changes between like molecules are 83% off, and too few are clear for a verdict.", "from_the_separate_reactants_to_the_saddle_without_tunnelling": {"enthalpy_at_298_K_kJ_per_mol": {"ωB97M-V": 250.7, "PBE0-D3(BJ)": 235.6, "r²SCAN-D4": 227.5, "ωB97M(2)": 252.0, "CCSD(T)": 240.5}, "agreement": "The 5 values agree on its sign. They span 25 kJ/mol, or 10% of ωB97M-V's.", "its_parts_kJ_per_mol": {"ωB97M-V electronic energy": 258.2, "spin–orbit shift": 0.0, "PBE0-D3(BJ) zero-point energy": -7.5, "heating to 298 K": 0.0}, "PBE0-D3(BJ)_entropy_at_298_K_J_per_mol_K": 9, "ωB97M-V_Gibbs_energy_at_1_bar_kJ_per_mol": {"298 K": 248, "500 K": 247, "700 K": 246}, "D3(BJ)_dispersion's_part_of_PBE0's_value_kJ_per_mol": -0.5}, "saddle_in_PBE0-D3(BJ)": {"imaginary_wavenumber_cm⁻¹": 1407, "breaking": [{"bond": "Ga–H", "length_Å": 1.653, "order": 0.64}, {"bond": "Ga–N", "length_Å": 1.993, "order": 0.93}], "forming": [{"bond": "N–H", "length_Å": 1.518, "order": 0.31}], "moving_hydrogen's_intrinsic_charge_e": 0.09, "centre's_intrinsic_charge_e": 0.25, "atoms_Å": "Ga 0.000 0.000 0.000; H 1.192 -0.413 -1.068; H -1.555 0.301 0.011; C -0.801 0.967 -3.256; C 0.399 1.716 -2.694; C 1.519 1.769 -3.724; C -0.019 3.130 -2.290; N 0.859 1.007 -1.490; H -1.202 1.484 -4.130; H -0.517 -0.044 -3.556; H -1.593 0.896 -2.508; H 2.388 2.301 -3.328; H 1.832 0.761 -4.002; H 1.194 2.289 -4.628; H 0.830 3.683 -1.882; H -0.801 3.091 -1.530; H -0.403 3.683 -3.151; H 1.808 1.274 -1.247"}}, "rates": {"method": "Transition-state theory for this one path, with no tunnelling or recrossing. It's capped where the step or its reverse would outrun the collisions of hard spheres 5 Å across. It's the forward rate alone, in the high-pressure limit, so a small molecule at a reactor's pressure can be far slower, and a surface far faster. The rates aren't checked against measurements, and an error of 10 kJ/mol changes one 8-fold at 300 °C. The methods share their entropies, whose error can be tenfold too, and isn't in the spread.", "200 °C": {"log10_of_the_rate_per_s": {"ωB97M-V": -14.3, "PBE0-D3(BJ)": -12.6, "r²SCAN-D4": -11.7, "ωB97M(2)": -14.4, "CCSD(T)": -13.1}, "spread_across_methods_in_powers_of_ten": 2.7, "in_ωB97M-V": {"set_by": "the saddle", "ΔH_kJ_per_mol": 250, "log10_of_the_prefactor_of_exp(−ΔH/RT)_per_s": 13.3}}, "300 °C": {"log10_of_the_rate_per_s": {"ωB97M-V": -9.4, "PBE0-D3(BJ)": -8.0, "r²SCAN-D4": -7.3, "ωB97M(2)": -9.5, "CCSD(T)": -8.5}, "spread_across_methods_in_powers_of_ten": 2.2, "in_ωB97M-V": {"set_by": "the saddle", "ΔH_kJ_per_mol": 249, "log10_of_the_prefactor_of_exp(−ΔH/RT)_per_s": 13.3}}, "400 °C": {"log10_of_the_rate_per_s": {"ωB97M-V": -6.0, "PBE0-D3(BJ)": -4.8, "r²SCAN-D4": -4.1, "ωB97M(2)": -6.1, "CCSD(T)": -5.2}, "spread_across_methods_in_powers_of_ten": 1.9, "in_ωB97M-V": {"set_by": "the saddle", "ΔH_kJ_per_mol": 249, "log10_of_the_prefactor_of_exp(−ΔH/RT)_per_s": 13.4}}}, "species": [{"species": "GaH2(NHtBu)", "name": "(tert-butylamido)dihydridogallium", "formula": "C4H12GaN", "spin": "singlet", "starts_relaxed": {"by the learned potential": 32, "by DFT, until clearly higher": 3}, "in_PBE0-D3(BJ)": {"bonds_to_the_centre": [{"ligand": "H", "count": 2, "distances_Å": {"Ga–H": 1.548}, "bond_order": 0.95, "relaxed_force_constant_N_per_m": 231, "ligand's_intrinsic_charge_e": -0.15}, {"ligand": "NHtBu", "count": 1, "distances_Å": {"Ga–N": 1.809}, "bond_order": 1.13, "relaxed_force_constant_N_per_m": 374, "ligand's_intrinsic_charge_e": -0.26}], "angles_degrees": {"H–Ga–H": [126], "H–Ga–N": [113, 121]}, "centre's_charge_e": {"intrinsic": 0.56, "Bader": 1.3}, "dipole_moment_D": 1.03, "highest_filled_level_eV": -6.75, "orbital_gap_eV": 5.96, "zero_point_energy_kJ_per_mol": 399.1, "entropy_at_298_K_J_per_mol_K": 379, "strongest_harmonic_infrared_bands_[cm⁻¹,km/mol]": [[559, 121], [743, 139], [1271, 116], [2002, 188], [2023, 110]], "atoms_Å": "Ga 0.000 0.000 0.000; H 0.939 -0.275 1.200; H -1.318 -0.739 -0.311; C -1.232 1.250 -2.703; C 0.068 1.928 -2.302; C 1.096 1.760 -3.422; C -0.186 3.417 -2.068; N 0.585 1.328 -1.079; H -1.622 1.697 -3.618; H -1.080 0.184 -2.883; H -1.989 1.358 -1.923; H 2.044 2.227 -3.146; H 1.281 0.701 -3.610; H 0.750 2.224 -4.348; H 0.735 3.921 -1.762; H -0.926 3.556 -1.278; H -0.550 3.904 -2.976; H 1.453 1.761 -0.799"}}, {"species": "GaH", "name": "gallium monohydride", "formula": "HGa", "spin": "singlet", "spins_tried": ["singlet", "triplet"], "starts_relaxed": {"by the learned potential": 14, "by DFT, until clearly higher": 2}, "in_PBE0-D3(BJ)": {"bonds_to_the_centre": [{"ligand": "H", "count": 1, "distances_Å": {"Ga–H": 1.674}, "bond_order": 0.96, "relaxed_force_constant_N_per_m": 145, "ligand's_intrinsic_charge_e": -0.2}], "centre's_charge_e": {"intrinsic": 0.2, "Bader": 0.51}, "dipole_moment_D": 0.47, "highest_filled_level_eV": -5.97, "orbital_gap_eV": 4.27, "zero_point_energy_kJ_per_mol": 9.4, "entropy_at_298_K_J_per_mol_K": 200, "strongest_harmonic_infrared_bands_[cm⁻¹,km/mol]": [[1572, 852]], "atoms_Å": "Ga 0.000 0.000 0.000; H -1.279 0.527 0.943"}}, {"species": "tBuNH2", "name": "tert-butylamine", "formula": "C4H11N", "smiles": "CC(C)(C)N", "spin": "singlet"}], "run_times": ["search over shapes, conformers and spins, with the learned potential OrbMol-v2, 3 runs (2 to 18 atoms): 13 to 150 s each on 4 vCPUs (AMD EPYC, Intel Xeon).", "PBE0-D3(BJ) relaxations and vibrations, in the DFT code (18 atoms): 266 s on 8 vCPUs (AMD EPYC).", "single points in four functionals, with PBE0's charges and bond orders, in the DFT code, 2 runs (18 atoms): 112 to 185 s each on 8 vCPUs (AMD EPYC).", "PBE0-D3(BJ) relaxations and vibrations, in the DFT code, 2 runs (2 to 16 atoms): 22 to 31 s each on 4 vCPUs (AMD EPYC).", "single points in four functionals, with PBE0's charges and bond orders, in the DFT code, 2 runs (2 to 16 atoms): 22 to 60 s each on 4 vCPUs (AMD EPYC).", "CCSD(T) in a triple-zeta basis, and MP2 in a quadruple-zeta one, in the DFT code, 3 runs (16 to 18 atoms): 29 to 264 s each on 16 vCPUs (AMD EPYC).", "CCSD(T) in a triple-zeta basis, and MP2 in a quadruple-zeta one, in the DFT code (2 atoms): 5 s on 4 vCPUs (AMD EPYC).", "search for the saddle point, with the learned potential OrbMol-v2 (18 atoms): 206 s on 4 vCPUs (AMD EPYC).", "PBE0-D3(BJ) saddle search and vibrations, in the DFT code (18 atoms): 109 s on 8 vCPUs (AMD EPYC)."]}